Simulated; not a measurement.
{"formula": "TlRu(HF2)F4", "space_group": "P1", "property": "Bader charges", "method": {"name": "r²SCAN, with Bader's analysis of the density", "program": "our DFT code", "known_error": "In our tests on over 100 crystals, our DFT code's and VASP's mean charges of an element differed by 0.01 e in the median, and by about 0.3 e at most, in perchlorates, where our DFT code's match a calculation with all the electrons."}, "notes": ["Sites are numbered by element in the order of the structure's list, and are given only where an element's atoms differ by 0.05 e or more.", "A Bader charge is not an oxidation state: in a salt it's usually smaller, and in an alloy it also counts how the atoms share the space.", "Our own script averages the atoms' charges, and gives any maximum of the density on a bond between two like atoms of a non-metal or metalloid to those atoms.", "The values leave out spin–orbit coupling.", "The remaining notes are on the crystal's structure and ground state.", "The magnetic orders were compared without spin–orbit coupling, which is strong on Ru, and can change which is lowest.", "r²SCAN can choose the wrong magnetic order, or give one to a crystal that really has none."], "caution": "The crystal's structure or ground state is in some doubt; see the notes after the results.", "values": {"mean_charges_e": {"Tl": 0.94, "Ru": 2.19, "H": 0.74, "F": -0.65}, "charges_of_unlike_sites_e": {"F1": -0.61, "F2": -0.66, "F3": -0.67, "F4": -0.68, "F5": -0.67, "F6": -0.58}, "mean_basin_volumes_Å3": {"Tl": 30.8, "Ru": 10.6, "H": 0.8, "F": 15.0}}, "structure": {"cell": {"a": 5.034, "b": 5.39, "c": 5.799, "alpha": 80.77, "beta": 84.54, "gamma": 62.1}, "sites": [["Tl", "1a", 0, 0, 0], ["Ru", "1a", 0.5552, 0.6412, 0.5235], ["H", "1a", 0.5461, 0.1482, 0.5199], ["F", "1a", 0.142, 0.8609, 0.4746], ["F", "1a", 0.468, 0.4925, 0.8326], ["F", "1a", 0.5535, 0.9604, 0.6552], ["F", "1a", 0.55, 0.3243, 0.39], ["F", "1a", 0.631, 0.7946, 0.2121], ["F", "1a", 0.9624, 0.4222, 0.577]], "relaxed_in": "r²SCAN", "starting_structure": "a calculated one from the Alexandria database"}, "ground_state": {"method": "r²SCAN", "program": "our DFT code", "energy_above_hull_meV_per_atom": 22, "magnetic_order": "antiferromagnetic"}, "notes_on_the_results": {"notes": ["The basins leave out 4% of the cell, where the density is under 0.001 electrons per bohr³.", "The remaining notes are on the crystal's structure and ground state.", "Without a U, the gap in r²SCAN of a compound with moments on an open d shell can be several times too narrow."]}, "run_times": {"this_property": ["Our DFT code, r²SCAN single point with Bader charges (18 atoms, 144 k-points, spin-polarised): 54 s on 16 vCPUs (Intel Xeon)."]}}